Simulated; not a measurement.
{"formula": "AgZn2F6", "space_group": "C2/m", "property": "lattice thermal conductivity", "of": {"temperature_K": 300}, "method": {"name": "harmonic phonons by finite displacements in r²SCAN", "program": "Our DFT code for the forces and phonopy 4.13 for the interpolation, with our own scripts for the force constants and sums", "known_error": "In our tests of r²SCAN, 11 of 136 crystals with a measured structure had an imaginary mode, and in 7 crystals whose lowest mode was at 20i to 73i cm⁻¹, VASP's lay within 9 cm⁻¹ of it."}, "notes": ["Wavevectors q are in the reciprocal axes of the conventional cell.", "The remaining notes are on the crystal's structure and ground state.", "r²SCAN can choose the wrong magnetic order, or give one to a crystal that really has none."], "caution": "Some of these results are doubtful; see the notes after them.", "structure": {"cell": {"a": 5.216, "b": 9.223, "c": 4.712, "beta": 93.6}, "sites": [["Ag", "2a", 0, 0, 0], ["Zn", "4h", 0, 0.3301, 0.5], ["F", "4i", 0.3361, 0, 0.2677], ["F", "8j", 0.1916, 0.1751, 0.7278]], "relaxed_in": "r²SCAN", "starting_structure": "a calculated one from the Alexandria database"}, "values": {"conductivity_W_per_m_K": null}, "ground_state": {"method": "r²SCAN", "program": "our DFT code", "energy_above_hull_meV_per_atom": 44, "magnetic_order": "antiferromagnetic"}, "notes_on_the_results": {"notes": ["No conductivity was calculated, since the Boltzmann equation needs every phonon to be real.", "There are imaginary modes at 2 of the 6 wavevectors that were calculated. The lowest calculated mode is 136i cm⁻¹ at q = (0, 0, 1/2). It has 87% of its kinetic energy on F and 13% on Zn. F moves furthest. So the crystal would distort at 0 K, unless zero-point motion prevents it. Heat can make such a structure stable, which harmonic phonons can't show.", "The remaining notes are on the crystal's structure and ground state.", "The crystal's relaxation began in space group P-31m with 9 atoms in the primitive cell, and didn't keep that symmetry.", "Against the structure on which the magnetic orders were first compared, the lowest one's relaxation strains the crystal by up to 3.6% and shifts atoms by up to 0.08 Å.", "Without a U, the gap in r²SCAN of a compound with moments on an open d shell can be several times too narrow."]}, "run_times": {"this_property": ["Our DFT code, r²SCAN single point, 74 runs (spin-polarised): from 27 s (18 atoms, 252 k-points) to 3.7 min (36 atoms, 126 k-points) on 16 vCPUs, summing to 2.0 h.", "Our DFT code, PBEsol+U single point, 4 runs (18 atoms, spin-polarised): from 8 s (24 k-points, light settings) to 14 s (45 k-points) on 4 vCPUs (Intel Xeon), summing to 43 s.", "Our DFT code, PBEsol+U single point, 2 runs (18 atoms, spin-polarised): 16 s (175 k-points) and 18 s (192 k-points) on 16 vCPUs (Intel Xeon).", "Our DFT code, PBEsol+U search for the lowest filling of the orbitals, 2 runs (18 atoms, 12 k-points, spin-polarised, light settings): 5 to 9 s each on 4 vCPUs (Intel Xeon).", "Our DFT code, PBEsol+U relaxation (18 atoms, 90 k-points, spin-polarised, 6 steps): 28 s on 16 vCPUs (Intel Xeon).", "Our DFT code, PBEsol+U single point with band energies, 3 runs (18 atoms, 175 k-points, spin-polarised): from 13 s (bands at 27 k-points) to 32 s (bands at 175 k-points) on 16 vCPUs (Intel Xeon), summing to 63 s.", "Our DFT code, PBEsol+U DFPT permittivity and Born charges with their ground state (18 atoms, 96 k-points, further k-points of its own for the field's response, spin-polarised): 55 s on 16 vCPUs (Intel Xeon).", "phonopy, phonon spectrum and thermal properties from given force constants (9 atoms): 3 s on 4 vCPUs (Intel Xeon).", "phonopy, phonon density of states from given force constants (9 atoms): 2 s on 4 vCPUs (Intel Xeon).", "Together these used 33 vCPU-hours."]}}